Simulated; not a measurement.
{"formula": "LiSb2F7", "space_group": "Pnma", "property": "lattice thermal conductivity", "of": {"temperature_K": 600}, "method": {"name": "the phonons' Boltzmann equation with three-phonon, four-phonon and isotope scattering, and wave-like tunnelling between branches, on forces from r²SCAN+rVV10", "program": "The DFT code, phono3py 4.13 and FourPhonon 1.3, with our own scripts for the force constants", "known_error": "In our tests near 300 K, some in PBEsol, crystals that were too anharmonic for this method or had imaginary modes came out at 0.3 to 4 times the measured value."}, "notes": ["The crystal is taken as perfectly ordered, and any mixing of its elements on one kind of site, as in a solid solution, would usually lower the conductivity, and greatly if their masses differ widely.", "An element's sites are numbered in the order in which the structure lists them.", "Wavevectors q are in the reciprocal axes of the conventional cell.", "The values leave out spin–orbit coupling.", "The remaining notes are on the crystal's structure and ground state.", "The gap of a halide in r²SCAN+rVV10 is typically 25 to 35% too narrow, by our tests."], "caution": "Some of these results are doubtful; see the notes after them.", "values": {"conductivity_W_per_m_K": null}, "structure": {"cell": {"a": 8.516, "b": 14.351, "c": 4.631}, "sites": [["Li", "4c", 0.0821, 0.25, 0.1449], ["Sb", "8d", 0.1086, 0.5992, 0.2864], ["F", "4c", 0.4087, 0.25, 0.6259], ["F", "8d", -0.0058, 0.6567, 0.6022], ["F", "8d", 0.1495, -0.0019, 0.5974], ["F", "8d", 0.1978, 0.153, 0.9432]], "relaxed_in": "r²SCAN+rVV10", "starting_structure": "a calculated one from the Materials Project"}, "ground_state": {"method": "r²SCAN+rVV10", "program": "dft", "energy_above_hull_meV_per_atom": 0, "magnetic_order": "none"}, "notes_on_the_results": {"notes": ["The conductivity isn't settled, since at 600 K the calculated widths of its phonons are on average 24.1% of their frequencies, counting none as over 100%, and we trust this perturbation theory only up to 8%. Without four-phonon scattering, whose calculated rates are unsure once they are so high, the mean width would be 15.7%. The fitted force constants give no imaginary phonon.", "Much of the heat would pass by tunnelling between modes, which this method overestimates in a crystal of weakly bound layers, chains or molecules. The solution itself came to 0.82 W/(m K), as a mean over directions. That and the figures below may be far off, and count as no values. In our tests, crystals that were too anharmonic mostly came out at 0.4 to 0.9 times their measured conductivities, but CuI at 4 times. The force constants were fitted to the forces in 36 randomly displaced supercells, with Born charges found by perturbation theory with r²SCAN.", "By direction, the solution came to 0.77 W/(m K) along a, 1.10 along b and 0.61 along c. The lowest isn't settled, since much of it is tunnelling between modes, which this method overestimates across weakly bound layers or chains.", "The heat capacity is 2.80 MJ/(m³ K). In displacements as large as classical thermal motion's, the cubic forces are 27% of the harmonic ones. The strongest bonds set that figure, which says little of a loosely held atom. Over all the modes, most of which carry little heat, the phonons' widths are on average 24.1% of their frequencies, and would be 15.7% without four-phonon scattering. Four-phonon collisions make 31% of the scattering of those that carry the heat.", "Half of the heat is carried by phonons below 40 cm⁻¹, and nine tenths below 439, in a spectrum that reaches 641 and whose widest gap runs from 320 to 352. Half is carried by free paths of over 1.4 nm, in modes that hold 0.75% of the heat capacity. Half is carried by phonons that are faster than 1.7 km/s, and half by those that live longer than 0.78 ps. These medians follow whichever modes still carry the heat, so more scattering can raise them.", "By frequency, in steps of 100 cm⁻¹ from zero, the shares of the heat are 72, 8, 7, 1, 4 and 7%, with 1% above 600. By branch, counted from the lowest at each wavevector, the first 6 carry 17, 19, 10, 3, 11 and 1%, and the other 114 together 40%.", "These are the 8 modes with the largest shares of the heat on this mesh of 105 wavevectors, each with its number of equivalent wavevectors, its frequency, speed and lifetime, and their joint share: branch 2 at q = (0, 1/3, 0), ×2, 17 cm⁻¹, 2.1 km/s, 7.5 ps, 4.6%; branch 5 at q = (0, 1/3, 0), ×2, 34 cm⁻¹, 4.0 km/s, 2.0 ps, 4.4%; branch 5 at q = (1/5, 1/3, 0), ×4, 40 cm⁻¹, 3.4 km/s, 1.2 ps, 3.5%; branch 2 at q = (1/5, 0, 0), ×2, 16 cm⁻¹, 2.1 km/s, 5.0 ps, 2.8%; branch 3 at q = (1/5, 0, 0), ×2, 25 cm⁻¹, 3.0 km/s, 2.5 ps, 2.8%; branch 3 at q = (0, 0, 1/7), ×2, 28 cm⁻¹, 2.6 km/s, 2.2 ps, 2.7%; branch 2 at q = (1/5, 1/3, 1/7), ×8, 32 cm⁻¹, 2.0 km/s, 1.4 ps, 2.6%; branch 1 at q = (1/5, 1/3, 1/7), ×8, 27 cm⁻¹, 1.7 km/s, 1.7 ps, 2.4%. The modes nearest Γ also stand for the longer waves that the mesh misses, so their shares, and those of the lowest frequencies, depend on the mesh. The four-phonon rates are sampled at random, so the lifetime and share of a mode that is scattered mostly that way can be far off.", "It would be 11% higher without four-phonon scattering, the same with one isotope of each element, and the same by relaxation times, which treat every collision as resisting the flow. Tunnelling between modes gives 79% of it, or 0.65 W/(m K), which is left out of the shares of the heat above. Our own correction for the longest sound waves, which phono3py's mesh samples poorly, gives 4% of the conductivity. In grains of 100 nm, whose walls scatter every phonon, it is 0.82 W/(m K), or 100% as much. That includes 0.65 W/(m K) of tunnelling, which was calculated again with the walls' scattering added to the modes' widths. Of the heat in those grains, tunnelling aside, half is carried below 40 cm⁻¹ and nine tenths below 447, and the lowest three branches carry 44%. Tunnelling isn't calculated again for the mean values without four-phonon scattering and with one isotope of each element, but is held at 0.65 W/(m K).", "By the fitted force constants, the lowest optical mode at Γ is 39 cm⁻¹, moving the atoms mostly along a, with 56% of its kinetic energy on F (22% on F2 and 20% on F3) and 44% on Sb; and the lowest mode of the waves that double the cell, at q = (0, 1/2, 0), is 24 cm⁻¹, moving the atoms mostly along c, with 64% of its kinetic energy on Sb and 35% on F (10% on F2 and 10% on F3). Under 40 cm⁻¹ the fit can be off by tens of cm⁻¹, and can hide a weak instability. A mode can be low because its atoms are heavy, so these shares needn't show which atom is held most loosely.", "At 600 K its phonons are strongly damped. Heat then also shifts their frequencies, which is left out, and can change the value by a third or more.", "A separate calculation of its harmonic spectrum, by frozen waves, found no imaginary mode at its own wavevectors.", "The remaining notes are on the crystal's structure and ground state.", "Learned potentials relaxed some other structures of this formula and put them higher, and DFT didn't calculate them, so one may still be lower."]}, "run_times": {"this_property": ["Drawing of randomly displaced supercells: 3 s on 4 vCPUs (AMD EPYC).", "r²SCAN+rVV10 single point, 40 runs: from 11 s (120 atoms, 2 k-points) to 49 s (200 atoms, 4 k-points) on 16 vCPUs (AMD EPYC), summing to 15 min.", "r²SCAN DFPT permittivity and Born charges with their ground state (40 atoms, 16 k-points, further k-points of its own for the field's response): 34 s on 16 vCPUs (AMD EPYC).", "phono3py and FourPhonon, phonon Boltzmann transport with three-phonon scattering and randomly sampled four-phonon processes, after a fit of force constants to given forces (40 atoms, 105 three-phonon q-points): 6.9 min on 16 vCPUs (AMD EPYC).", "Together these used 6.0 vCPU-hours."]}}